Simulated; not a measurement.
{"formula": "Hg2Mo2O7", "space_group": "P-1", "property": "band gap under pressure", "method": {"name": "r²SCAN, from cells of slightly less and more volume with the shape and atoms relaxed, at 0 K", "program": "dft", "known_error": "In our tests of r²SCAN on nine mostly stiff crystals without moments, the gap's dE/d ln V was on average 1.0 eV from the measured one and its dE/dP 7 meV per GPa, though a soft crystal's error per GPa can be many times that."}, "notes": ["The slopes leave out spin–orbit coupling, which can change them.", "The remaining notes are on the crystal's structure and ground state.", "The gap in r²SCAN is typically 20 to 30% too narrow, by our tests."], "structure": {"cell": {"a": 7.075, "b": 7.173, "c": 8.173, "alpha": 64.68, "beta": 66.87, "gamma": 67.11}, "sites": [["Hg", "2i", 0.1259, 0.3249, 0.3792], ["Hg", "2i", 0.3172, 0.173, 0.6335], ["Mo", "2i", 0.2004, 0.6219, 0.8787], ["Mo", "2i", 0.3098, 0.8728, 0.1367], ["O", "2i", 0.0344, 0.5, 0.8364], ["O", "2i", 0.0963, 0.0955, 0.1646], ["O", "2i", 0.2031, 0.7855, 0.0094], ["O", "2i", 0.2685, 0.6836, 0.3548], ["O", "2i", 0.3234, 0.7524, 0.6536], ["O", "2i", 0.3991, 0.3923, 0.9458], ["O", "2i", 0.4692, 0.0455, 0.8487]], "relaxed_in": "r²SCAN", "starting_structure": "a calculated one from the Materials Project"}, "values": {"gap_slope_with_pressure_meV_per_GPa": -112, "gap_slope_with_log_volume_eV": 4.14, "least_direct_gap_slope_with_log_volume_eV": 3.73, "hydrostatic_bulk_modulus_GPa": 37.0}, "ground_state": {"method": "r²SCAN", "program": "dft", "energy_above_hull_meV_per_atom": 0, "band_gap_eV": 2.42, "band_gap_with_spin_orbit_eV": 2.43, "magnetic_order": "none"}, "notes_on_the_results": {"notes": ["With 2% less and more volume (steps of 0.02 in ln V), and the shape and atoms relaxed, the pressure changes by +0.80 and −0.68 GPa, which is a bulk modulus of 37.0 GPa. Each 1% of volume changes a by 0.09%, b by 0.33% and c by 0.41%, and the angles too.", "The r²SCAN gap changes by −88 meV when squeezed and by +78 meV when stretched, so dE/d ln V is 4.14 eV and dE/dP is −111.8 meV per GPa.", "The least direct gap changes by −81 meV when squeezed and by +68 meV when stretched, so its dE/d ln V is 3.73 eV and its dE/dP is −100.8 meV per GPa."]}, "run_times": {"this_property": ["r²SCAN relaxation in a fixed cell, 9 runs (22 atoms, 144 k-points): from 42 s (4 steps) to 76 s (7 steps) on 16 vCPUs (AMD EPYC), summing to 9.1 min.", "r²SCAN single point with band energies, 3 runs (22 atoms, 36 k-points): from 10 s (bands at 39 k-points) to 21 s (bands at 76 k-points) on 16 vCPUs (AMD EPYC), summing to 47 s.", "Together these used 2.6 vCPU-hours."]}}